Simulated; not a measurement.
{"reaction": "ZnCl(hfac) → ZnCl + hfac", "what": "Loss of hfac from chloro(hexafluoroacetylacetonato)zinc as a radical, in the gas", "ligands": {"hfac": "hexafluoroacetylacetonato"}, "about": "Each species is calculated as one uncharged molecule in vacuum, in its lowest form found, whatever its form in a real solid, liquid or vapour. Molecules are chosen to fill series, and some have never been made.", "series": ["Loss of X from ZnClX as a radical, in the gas", "Loss of hfac from Zn(hfac)Z as a radical, in the gas"], "method": {"program": "The DFT code, in Gaussian basis sets, with all electrons and scalar relativity (X2C).", "structures": "Shapes, conformers and spins were searched with the learned potential OrbMol-v2. The lowest few of each spin were then relaxed in PBE0-D3(BJ), which also gave the harmonic vibrations. That used x2c-TZVPPall on C and H, and the energies' basis on other atoms.", "energies": "Single points on those structures, each with a search for lower electronic states, in x2c-TZVPPall (quadruple zeta from K on) with added diffuse functions, and with no counterpoise correction. Open shells are unrestricted, and so is a singlet where that lowers it. Each species has the spin that is lowest in ωB97M-V, which is the main method. ωB97M(2) is a double hybrid.", "CCSD(T)": "On restricted Hartree–Fock orbitals, in x2c-TZVPPall, plus MP2's change on going to x2c-QZVPPall with added diffuse functions. Hf to Hg instead have cc-pwCVTZ-PP and cc-pwCVQZ-PP, with core potentials. The valence is correlated, with any shells just under it, and the rest is frozen. It isn't extrapolated to a complete basis.", "thermal_terms": "An ideal gas at 1 bar, of rigid rotors with PBE0-D3(BJ)'s unscaled harmonic vibrations. The entropy of modes under about 100 cm⁻¹ is damped by Grimme's formula. Only one conformer counts, so entropies and free energies of floppy molecules are rough. All the methods share these terms, and the spin–orbit shift.", "charges_and_bond_orders": "Intrinsic charges and spin populations come from the DFT code's own form of intrinsic atomic orbitals, and bond orders are Wiberg–Mayer indices in similar orbitals.", "spin_orbit_coupling": "Only degenerate radicals' first-order lowering is counted, from their PBE0 orbitals, or for a free atom from the DFT code's built-in PBE atom."}, "check_against_measurements": "This reaction counts as unchecked, as the check had too few cases like it. On 36 measured main-group bond enthalpies (nearly all to H, halogens or alkyls, and none of them to Ga or In), ωB97M-V is off by a mean of 10 kJ/mol (3.1%), and passes the marks that were set beforehand.", "check_of_the_search": "Of 139 random reactions that were searched again, with 2.5 times the effort and other random starts, 0 of 263 species and 2 of 32 saddles came out over 4 kJ/mol lower. The largest fall in a barrier was 41 kJ/mol (13%). The reaction enthalpies moved by a mean of 0.1 kJ/mol (0.04%). That leaves out 1 whose repeat hadn't ended.", "products_less_reactants": {"enthalpy_at_298_K_kJ_per_mol": {"ωB97M-V": 412.3, "PBE0-D3(BJ)": 404.2, "r²SCAN-D4": 407.7, "ωB97M(2)": 420.0, "CCSD(T)": 432.5}, "agreement": "The 5 values agree on its sign. They span 28 kJ/mol, or 7% of ωB97M-V's.", "its_parts_kJ_per_mol": {"ωB97M-V electronic energy": 421.8, "spin–orbit shift": 0.0, "PBE0-D3(BJ) zero-point energy": -11.2, "heating to 298 K": 1.7}, "PBE0-D3(BJ)_entropy_at_298_K_J_per_mol_K": 191, "ωB97M-V_Gibbs_energy_at_1_bar_kJ_per_mol": {"298 K": 355, "500 K": 315, "700 K": 275}, "D3(BJ)_dispersion's_part_of_PBE0's_value_kJ_per_mol": 8.3}, "the_broken_bond_in_PBE0-D3(BJ)": {"ligand": "hfac", "binds": "by 2 of its 2 possible donor atoms", "distances_Å": {"Zn–O": [1.933, 1.933]}, "sum_of_those_bonds'_orders": 0.41, "ligand's_intrinsic_charge_e": -0.76, "ligand's_Bader_charge_e": -0.68, "electronic_energy_to_part_the_unrelaxed_fragments_kJ_per_mol": 448, "their_relaxation_afterwards_kJ_per_mol": {"the rest": -2, "the ligand": -34}}, "ceilings_on_the_rate": {"method": "A rough ceiling, as no path was searched: the equilibrium constant, times the rate at which the two products would rejoin if every collision of hard spheres 5 Å across did so, and at most kT/h. A barrier to rejoining, a change of spin or the need to line up makes the real rate lower, perhaps by powers of ten. It's the forward rate alone, in the high-pressure limit, so a small molecule at a reactor's pressure can be far slower, and a surface far faster. The rates aren't checked against measurements, and an error of 10 kJ/mol changes one 8-fold at 300 °C. The methods share their entropies, whose error can be tenfold too, and isn't in the spread.", "200 °C": {"log10_of_the_rate_per_s": {"ωB97M-V": -25.7, "PBE0-D3(BJ)": -24.8, "r²SCAN-D4": -25.2, "ωB97M(2)": -26.5, "CCSD(T)": -27.9}, "spread_across_methods_in_powers_of_ten": 3.1, "in_ωB97M-V": {"set_by": "the products' parting", "ΔH_kJ_per_mol": 412, "log10_of_the_prefactor_of_exp(−ΔH/RT)_per_s": 19.7}}, "300 °C": {"log10_of_the_rate_per_s": {"ωB97M-V": -17.7, "PBE0-D3(BJ)": -17.0, "r²SCAN-D4": -17.3, "ωB97M(2)": -18.4, "CCSD(T)": -19.6}, "spread_across_methods_in_powers_of_ten": 2.6, "in_ωB97M-V": {"set_by": "the products' parting", "ΔH_kJ_per_mol": 411, "log10_of_the_prefactor_of_exp(−ΔH/RT)_per_s": 19.7}}, "400 °C": {"log10_of_the_rate_per_s": {"ωB97M-V": -12.2, "PBE0-D3(BJ)": -11.5, "r²SCAN-D4": -11.8, "ωB97M(2)": -12.8, "CCSD(T)": -13.7}, "spread_across_methods_in_powers_of_ten": 2.2, "in_ωB97M-V": {"set_by": "the products' parting", "ΔH_kJ_per_mol": 410, "log10_of_the_prefactor_of_exp(−ΔH/RT)_per_s": 19.7}}}, "species": [{"species": "ZnCl(hfac)", "name": "chloro(hexafluoroacetylacetonato)zinc", "formula": "C5HClF6O2Zn", "spin": "singlet", "starts_relaxed": {"by the learned potential": 24, "by DFT, until clearly higher": 2}, "in_PBE0-D3(BJ)": {"bonds_to_the_centre": [{"ligand": "Cl", "count": 1, "distances_Å": {"Zn–Cl": 2.086}, "bond_order": 0.52, "relaxed_force_constant_N_per_m": 254, "ligand's_intrinsic_charge_e": -0.69}, {"ligand": "hfac", "count": 1, "binds": "by 2 of its 2 possible donor atoms", "distances_Å": {"Zn–O": [1.933, 1.933]}, "sum_of_those_bonds'_orders": 0.41, "ligand's_intrinsic_charge_e": -0.76}], "angles_degrees": {"Cl–Zn–O": [133], "O–Zn–O": [94]}, "centre's_charge_e": {"intrinsic": 1.45, "Bader": 1.27}, "dipole_moment_D": 2.72, "highest_filled_level_eV": -8.63, "orbital_gap_eV": 5.18, "zero_point_energy_kJ_per_mol": 180.5, "entropy_at_298_K_J_per_mol_K": 514, "strongest_harmonic_infrared_bands_[cm⁻¹,km/mol]": [[1209, 498], [1246, 496], [1280, 469], [1516, 323], [1700, 448]], "atoms_Å": "Zn 0.000 0.000 0.000; Cl -1.151 1.667 -0.498; F 3.725 -3.552 -0.867; C 3.112 -2.485 -1.375; F 4.027 -1.544 -1.591; F 2.578 -2.830 -2.543; C 2.015 -1.941 -0.442; O 1.428 -0.933 -0.908; C 1.785 -2.583 0.770; C 0.810 -2.148 1.661; C 0.616 -2.912 2.982; F 0.820 -2.093 4.010; F -0.628 -3.377 3.054; F 1.452 -3.942 3.099; O 0.027 -1.173 1.536; H 2.380 -3.443 1.026"}}, {"species": "ZnCl", "name": "zinc monochloride", "formula": "ClZn", "spin": "doublet", "⟨S²⟩_in_ωB97M-V": 0.753, "starts_relaxed": {"by the learned potential": 8, "by DFT, until clearly higher": 1}, "in_PBE0-D3(BJ)": {"bonds_to_the_centre": [{"ligand": "Cl", "count": 1, "distances_Å": {"Zn–Cl": 2.141}, "bond_order": 0.5, "relaxed_force_constant_N_per_m": 191, "ligand's_intrinsic_charge_e": -0.76}], "centre's_charge_e": {"intrinsic": 0.76, "Bader": 0.58}, "centre's_intrinsic_spin_population": 0.76, "dipole_moment_D": 2.68, "highest_filled_level_eV": -6.67, "orbital_gap_eV": 3.07, "zero_point_energy_kJ_per_mol": 2.2, "entropy_at_298_K_J_per_mol_K": 244, "strongest_harmonic_infrared_bands_[cm⁻¹,km/mol]": [[376, 42]], "atoms_Å": "Zn 0.000 0.000 0.000; Cl 0.016 0.738 2.009"}}, {"species": "hfac", "name": "the neutral radical of the hexafluoroacetylacetonato ligand", "formula": "C5HF6O2", "smiles": "[O]C(=CC(=O)C(F)(F)F)C(F)(F)F", "spin": "doublet", "⟨S²⟩_in_ωB97M-V": 0.775}], "run_times": ["search over shapes, conformers and spins, with the learned potential OrbMol-v2, 3 runs (2 to 16 atoms): 15 to 82 s each on 4 vCPUs (AMD EPYC).", "PBE0-D3(BJ) relaxations and vibrations, in the DFT code, 2 runs (14 to 16 atoms): 222 to 552 s each on 8 vCPUs (AMD EPYC).", "single points in four functionals, with PBE0's charges and bond orders, in the DFT code, 2 runs (14 to 16 atoms): 73 to 188 s each on 8 vCPUs (AMD EPYC).", "PBE0-D3(BJ) relaxations and vibrations, in the DFT code (2 atoms): 14 s on 4 vCPUs (AMD EPYC).", "single points in four functionals, with PBE0's charges and bond orders, in the DFT code (2 atoms): 10 s on 4 vCPUs (AMD EPYC).", "CCSD(T) in a triple-zeta basis, and MP2 in a quadruple-zeta one, in the DFT code (16 atoms): 47 s on one H200.", "CCSD(T) in a triple-zeta basis, and MP2 in a quadruple-zeta one, in the DFT code (2 atoms): 9 s on 4 vCPUs (AMD EPYC).", "CCSD(T) in a triple-zeta basis, and MP2 in a quadruple-zeta one, in the DFT code (14 atoms): 47 s on one H100.", "PBE0-D3(BJ) single points of the two unrelaxed fragments, in the DFT code (14 atoms): 31 s on 8 vCPUs (AMD EPYC)."]}